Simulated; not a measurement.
{"film": "amorphous Ga₂O₃", "defect": "an oxygen vacancy", "method": "Plane-wave PAW DFT in VASP 6.6.1, with the potentials In_d, Ga_d_GW, Zn, O and H, at 450 eV, in a periodic amorphous cell of about 72 metal atoms, made self-consistent at the one k-point (¼, ¼, ¼). Each run begins with a rough one in PBEsol, which in a charged cell gives a BRMIX warning, as it starts from neutral atoms. Every run is a single point at a structure that r²SCAN relaxed in our DFT code, in a cell that a learned potential had quenched. A defect's structure is a minimum from a search about one site. It needn't be the lowest there, nor its charge the stable one. The cell has one defect for about 100 O, and a uniform background cancels any charge. Its O are matched to the perfect film's by the least movement, which also names any vacant site, and a distance from the defect is from the nearest of that site and its H. r²SCAN and LAK are meta-GGAs, and HSE06 is a screened hybrid. A shift is a core electron's binding energy, as XPS sees it, less its element's mean in the perfect cell. An initial-state shift has no hole, and is that of the depth of r²SCAN's 1s level, for the metals too. A shift with the hole comes from the cost in total energy of taking an electron from one atom's O 1s, In 3d, Ga 2p or Zn 2p shell and out of the cell, while the valence electrons relax, without spin, and the atoms and the other core electrons are held. That cost less the 1s level's depth is set against its mean over eight O, or two atoms of that metal, drawn at random from the perfect cell, and the difference is added to the initial-state shift. A defect's cell is aligned with the perfect one on the levels of the half of the atoms that lie furthest from the defect. The atoms described are any hydroxyl's O, the nearest metal to any H on metal and, where electrons are trapped, the nearby metal or pair of metals whose spheres gain most s electrons in r²SCAN. Beside an H, those must also match the metals that hold the electrons in our DFT code. If that leaves no O or no metal, the most changed one is added, which is that within 4 Å whose 1s level the defect moves most, up or down. In, Ga and Zn count as bonded to O within 2.65, 2.35 and 2.5 Å, and to H within 2.45, 2.2 and 2.25, and H to O within 1.3.", "film's_making": "The film is modelled by 8 cubic, periodic and stoichiometric cells of 180 atoms, with no surface and no hydrogen of their own. A learned potential cooled each from a melt, at 10 K/ps from 1,900 to 700 K, at no pressure. r²SCAN relaxed the cells to zero pressure, though a cube keeps a shear stress of about 1 GPa, and aged them: it put a vacancy (neutral, and +2) or a proton at each O, or a hydride beside each metal atom, relaxed, undid that and relaxed again, and kept any form that was over 0.04 eV lower with no O–O or metal–metal bond. A wider search can still find lower ones. A sputtered or ALD film isn't made so, and its structure may differ.", "known_errors": "An initial-state shift can have the wrong sign beside a defect: in our first 450 or so defects, r²SCAN's hole added 0.4 to 1.0 eV at a hydroxyl, and took 0.3 to 1.0 eV from a metal with trapped electrons, 0.2 ± 0.1 from a hydride's metal and 0.1 ± 0.2 from an O beside a vacancy. Beside a charged defect that was alone, with no free carriers, the shifts would be roughly 0.2 eV higher for each positive charge and lower for each negative one, which can be 100% of them, and that isn't added. The few drawn atoms leave the zero of the shifts with a hole unsure by about 0.04 eV, or 8% of a shift of 0.5 eV. In five defects' cells, a cutoff of 600 eV or four k-points moved r²SCAN's shifts by at most 0.01 eV, or 2% of their mean size. Between gases, such shifts were within about 5% of those of PySCF with all electrons, though each metal had only two or three gases. No larger cell was tried, and no second code has repeated a film.", "lab_check": "Against hydroxyls' measured O 1s shifts in eight crystalline hydroxides and oxyhydroxides, r²SCAN's were 14% (0.16 eV) off on average, mostly too small, which passes our bar of 25%. LAK's and HSE06's were 12% off. In amorphous InGaZnO₄, ZnGa₂O₄ and ZnAl₂O₄, seven separations of O 1s from a metal's line, less the same in that metal's own oxide, were 92% (0.23 eV) off in r²SCAN, which misses that bar, though the sources themselves scatter by 0.1 to 0.3 eV. The shifts of metal–metal bonds in GaSe and InSe had the right sign and were 33% too small, but are too few for a test. No shift at a vacancy or a hydride was checked.", "series": "XPS shifts: oxygen vacancies in amorphous Ga₂O₃", "cell": {"name": "cell 2, site 114", "atoms_with_no_defect": "Ga72 O108", "side_Å": 12.88, "film's_density_g/cm³": 5.26}, "charge": "0", "metals_about_the_vacant_site_in_the_perfect_film": "Ga4", "atoms_within_4_Å_of_the_defect_or_described_below,_by_their_numbers_in_this_cell,_xyz_in_Å": "the vacant site: 0.00 0.00 0.00; Ga 69: -1.40 -0.31 0.04; Ga 34: 1.10 -1.49 -0.69; Ga 15: 0.54 1.50 -1.40; Ga 30: 1.54 0.86 1.38; O 120: 0.83 2.20 0.37; O 112: 0.97 -0.21 -2.18; O 122: 2.35 -0.46 0.29; O 135: 0.77 -0.17 2.70; O 141: -0.34 -2.66 -1.07; O 116: -1.92 -1.95 0.93; O 125: -2.52 0.64 1.28; O 136: -2.81 0.16 -1.26; O 76: -0.91 2.43 -1.81; O 110: 1.19 -2.79 1.10; Ga 31: -0.62 -3.25 0.70; Ga 50: -1.84 1.52 2.80; Ga 56: 0.12 -1.05 -3.62; Ga 63: -2.47 1.71 -2.36; Ga 43: 1.22 -1.99 3.07; O 165: 2.56 -2.36 -1.65; O 108: -1.65 3.08 1.63; O 170: 1.86 2.58 -2.30; Ga 41: -0.17 3.89 0.86", "atoms": [{"line": "O 1s of atom 120", "is": "the most changed O within 4 Å", "neighbours_(and_how_many_O_each_metal_has)": "Ga at 1.83 Å (4 O), Ga at 1.93 Å (4 O), Ga at 2.02 Å (5 O)", "from_the_defect_Å": 2.38, "in_the_perfect_film": "Ga at 1.87 Å (5 O), Ga at 1.96 Å (5 O), Ga at 1.97 Å (5 O)", "moved_from_there_Å": 0.2, "initial-state_shift_in_r²SCAN_eV": 0.36, "of_which_the_change_from_the_perfect_film_eV": 0.52, "shift_with_the_hole_eV": {"r²SCAN": 0.11, "LAK": 0.09, "HSE06": 0.09}}, {"line": "Ga 2p of atom 69", "is": "a metal with a share of the trapped electrons", "neighbours": "O at 1.92, 1.94 and 1.97 Å; nearest metal Ga at 2.87 Å", "from_the_defect_Å": 1.43, "in_the_perfect_film": "O at 1.83, 1.84, 1.84 and 1.85 Å; nearest metal Ga at 3.05 Å", "moved_from_there_Å": 0.4, "s_electrons_gained_in_r²SCAN": 0.17, "initial-state_shift_in_r²SCAN_eV": -0.34, "of_which_the_change_from_the_perfect_film_eV": -0.37, "shift_with_the_hole_eV": {"r²SCAN": -0.96, "LAK": -0.95, "HSE06": -1.01}}], "other_atoms_within_4_Å": {"columns": "the atom (and its neighbours), its distance from the defect in Å, its initial-state shift in r²SCAN, and the change in that from the perfect film, in eV", "rows": ["Ga 34 (5 O, was 6 O) 1.98 0.36 0.33", "Ga 15 (4 O, was 5 O) 2.12 0.11 0.21", "Ga 30 (4 O, was 5 O) 2.24 0.35 0.29", "O 112 (Ga3) 2.40 0.62 0.32", "O 122 (Ga3) 2.41 0.44 0.43", "O 135 (Ga3) 2.82 0.24 0.20", "O 141 (Ga3) 2.89 -0.09 -0.07", "O 116 (Ga3) 2.89 -0.07 -0.37", "O 125 (Ga3) 2.90 -0.27 -0.33", "O 136 (Ga4, was Ga3) 3.08 -0.04 -0.45", "O 76 (Ga2) 3.16 -1.07 0.01", "O 110 (Ga4) 3.23 0.31 0.00", "Ga 31 (4 O, was 5 O) 3.38 0.12 -0.12", "Ga 50 (5 O) 3.68 -0.13 -0.23", "Ga 56 (4 O) 3.77 0.36 0.17", "Ga 63 (4 O) 3.82 -0.41 -0.13", "Ga 43 (6 O) 3.85 0.33 0.02", "O 165 (Ga3) 3.85 0.65 0.13", "O 108 (Ga3) 3.86 -0.47 -0.10", "O 170 (Ga3) 3.92 0.67 0.15", "Ga 41 (5 O) 3.99 0.28 0.12"]}, "initial-state_shifts_in_r²SCAN_of_the_cell's_107_O": {"mean_change_from_the_perfect_film_of_the_13_within_4_Å_eV": 0.04, "greatest_eV": {"here": 0.94, "at_the_same_sites_in_the_perfect_film": 0.86}, "number_over_+0.8_eV": {"here": 3, "at_the_same_sites_in_the_perfect_film": 2}}, "mean_seconds_for_one_hole_on_16_vCPUs,_with_the_last_two_starting_from_r²SCAN's_orbitals": {"the start in PBEsol": 253, "r²SCAN": 325, "LAK": 305, "HSE06": 2314}, "run_times": ["r²SCAN ground state, with core levels and field gradients, in VASP, 2 runs (179 to 180 atoms): 594 to 735 s each on 16 vCPUs (AMD EPYC).", "single points with a core hole in r²SCAN, then LAK, then HSE06, in VASP, 2 runs (179 atoms): 2,927 to 3,469 s each on 16 vCPUs (AMD EPYC, Intel Xeon).", "LAK ground state, with core levels and field gradients, in VASP (179 atoms): 451 s on 16 vCPUs (Intel Xeon).", "HSE06 ground state, with core levels and field gradients, in VASP (179 atoms): 2,669 s on 16 vCPUs (Intel Xeon)."]}